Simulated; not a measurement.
{"series": "Responses to fields and strains: ZrO2 with 2n Ga on cation sites and n anion vacancies, in a cell of 32 formula units, as a (001) film at +2% strain", "what_changes": "the number n", "about": "These values are gathered from the members' own records, and the series may have further members that aren't given here. A pair of members is compared in the methods that have both. The methods disagree on it if two put it in opposite orders, each by more than any stated margin, and it's otherwise too close to tell if one is within that margin. Signs are counted likewise. A percentage is null where the mean size is within the margin. Agreement between methods doesn't show that they're right.", "quantities": [{"quantity": "the polar phase's static permittivity normal to the film", "methods_and_checks": ["DFT, for one domain at 0 K, from structures that the learned potential PET-MAD proposed. Each functional has its own relaxations. Against measurements, the static permittivity of stress-free cells in r²SCAN+rVV10 had errors of −31 to +145% (8 values) in HfO2 and its alloys and −11 to +27% (6 values) in ZrO2 and its alloys."], "members": [{"member": "n = 0 (Zr32O64)", "r²SCAN+rVV10": 28.6, "r²SCAN": 29.8, "PBEsol": 29.5, "LDA": 27.0}, {"member": "n = 1 (Zr30Ga2O63)", "note": "In r²SCAN the polar cell lies 27% of the way from the pure phase to the tetragonal phase, so its piezoelectric constants can be far from an undistorted one's.", "r²SCAN+rVV10": 35.1, "r²SCAN": 36.4, "PBEsol": 35.2, "LDA": 34.2}, {"member": "n = 2 (Zr28Ga4O62)", "note": "No value in r²SCAN+rVV10. It relaxed to a structure nearer to the tetragonal phase."}], "agreement": {"margin": 0.3, "all methods": {"on_each_member's_sign": {"agree": 2, "disagree": 0}, "on_each_pair's_order": {"agree": 1, "disagree": 0}}, "r²SCAN against r²SCAN+rVV10": {"on_each_member's_sign": {"agree": 2, "disagree": 0}, "on_each_pair's_order": {"agree": 1, "disagree": 0}, "mean_difference": 1.25, "mean_absolute_difference_as_percent_of_the_mean_size": 3.9, "mean_absolute_difference_in_changes_between_members_as_percent_of_their_mean_size": 1.5}, "PBEsol against r²SCAN+rVV10": {"on_each_member's_sign": {"agree": 2, "disagree": 0}, "on_each_pair's_order": {"agree": 1, "disagree": 0}, "mean_difference": 0.5, "mean_absolute_difference_as_percent_of_the_mean_size": 1.6, "mean_absolute_difference_in_changes_between_members_as_percent_of_their_mean_size": 12.3}, "LDA against r²SCAN+rVV10": {"on_each_member's_sign": {"agree": 2, "disagree": 0}, "on_each_pair's_order": {"agree": 1, "disagree": 0}, "mean_difference": -1.25, "mean_absolute_difference_as_percent_of_the_mean_size": 3.9, "mean_absolute_difference_in_changes_between_members_as_percent_of_their_mean_size": 10.8}}}, {"quantity": "the polar phase's e33, in C/m²", "methods_and_checks": ["DFT, for one domain at 0 K, from structures that the learned potential PET-MAD proposed. Each functional has its own relaxations. Signs are for an axis along the polarisation, as counted from the fluorite structure. This quantity wasn't checked against measurements in HfO2 or ZrO2."], "members": [{"member": "n = 0 (Zr32O64)", "r²SCAN+rVV10": -2.28, "r²SCAN": -2.16, "PBEsol": -2.19, "LDA": -2.35}, {"member": "n = 1 (Zr30Ga2O63)", "note": "In r²SCAN the polar cell lies 27% of the way from the pure phase to the tetragonal phase, so its piezoelectric constants can be far from an undistorted one's.", "r²SCAN+rVV10": -1.81, "r²SCAN": -1.76, "PBEsol": -1.8, "LDA": -1.96}, {"member": "n = 2 (Zr28Ga4O62)", "note": "No value in r²SCAN+rVV10. It relaxed to a structure nearer to the tetragonal phase."}], "agreement": {"margin": 0.015, "all methods": {"on_each_member's_sign": {"agree": 2, "disagree": 0}, "on_each_pair's_order": {"agree": 1, "disagree": 0}}, "r²SCAN against r²SCAN+rVV10": {"on_each_member's_sign": {"agree": 2, "disagree": 0}, "on_each_pair's_order": {"agree": 1, "disagree": 0}, "mean_difference": 0.085, "mean_absolute_difference_as_percent_of_the_mean_size": 4.2, "mean_absolute_difference_in_changes_between_members_as_percent_of_their_mean_size": 14.9}, "PBEsol against r²SCAN+rVV10": {"on_each_member's_sign": {"agree": 2, "disagree": 0}, "on_each_pair's_order": {"agree": 1, "disagree": 0}, "mean_difference": 0.05, "mean_absolute_difference_as_percent_of_the_mean_size": 2.4, "mean_absolute_difference_in_changes_between_members_as_percent_of_their_mean_size": 17.0}, "LDA against r²SCAN+rVV10": {"on_each_member's_sign": {"agree": 2, "disagree": 0}, "on_each_pair's_order": {"agree": 1, "disagree": 0}, "mean_difference": -0.11, "mean_absolute_difference_as_percent_of_the_mean_size": 5.4, "mean_absolute_difference_in_changes_between_members_as_percent_of_their_mean_size": 17.0}}}, {"quantity": "the polar phase's d33 with its plane clamped, in pm/V", "methods_and_checks": ["DFT, for one domain at 0 K, from structures that the learned potential PET-MAD proposed. Each functional has its own relaxations. Signs are for an axis along the polarisation, as counted from the fluorite structure. This quantity wasn't checked against measurements in HfO2 or ZrO2."], "members": [{"member": "n = 0 (Zr32O64)", "r²SCAN+rVV10": -6.64, "r²SCAN": -6.19, "PBEsol": -6.59, "LDA": -6.95}, {"member": "n = 1 (Zr30Ga2O63)", "note": "In r²SCAN the polar cell lies 27% of the way from the pure phase to the tetragonal phase, so its piezoelectric constants can be far from an undistorted one's. The polar phase's softest strain has a modulus of 37 GPa in r²SCAN+rVV10, 24 GPa in r²SCAN, 36 GPa in PBEsol and 46 GPa in LDA, so the constants d that involve it are uncertain.", "r²SCAN+rVV10": -5.24, "r²SCAN": -5.19, "PBEsol": -5.46, "LDA": -5.74}, {"member": "n = 2 (Zr28Ga4O62)", "note": "No value in r²SCAN+rVV10. It relaxed to a structure nearer to the tetragonal phase."}], "agreement": {"margin": 0.05, "all methods": {"on_each_member's_sign": {"agree": 2, "disagree": 0}, "on_each_pair's_order": {"agree": 1, "disagree": 0}}, "r²SCAN against r²SCAN+rVV10": {"on_each_member's_sign": {"agree": 2, "disagree": 0}, "on_each_pair's_order": {"agree": 1, "disagree": 0}, "mean_difference": 0.25, "mean_absolute_difference_as_percent_of_the_mean_size": 4.2, "mean_absolute_difference_in_changes_between_members_as_percent_of_their_mean_size": 28.6}, "PBEsol against r²SCAN+rVV10": {"on_each_member's_sign": {"agree": 2, "disagree": 0}, "on_each_pair's_order": {"agree": 1, "disagree": 0}, "mean_difference": -0.085, "mean_absolute_difference_as_percent_of_the_mean_size": 2.3, "mean_absolute_difference_in_changes_between_members_as_percent_of_their_mean_size": 19.3}, "LDA against r²SCAN+rVV10": {"on_each_member's_sign": {"agree": 2, "disagree": 0}, "on_each_pair's_order": {"agree": 1, "disagree": 0}, "mean_difference": -0.405, "mean_absolute_difference_as_percent_of_the_mean_size": 6.8, "mean_absolute_difference_in_changes_between_members_as_percent_of_their_mean_size": 13.6}}}, {"quantity": "the monoclinic phase's static permittivity normal to the film, with its long axis (when stress-free) in the film's plane and its twofold axis in the film's plane", "methods_and_checks": ["DFT, for one domain at 0 K, from structures that the learned potential PET-MAD proposed. Each functional has its own relaxations. Against measurements, the static permittivity of stress-free cells in r²SCAN+rVV10 had errors of −31 to +145% (8 values) in HfO2 and its alloys and −11 to +27% (6 values) in ZrO2 and its alloys."], "members": [{"member": "n = 0 (Zr32O64)", "r²SCAN+rVV10": 22.2, "r²SCAN": 22.6, "PBEsol": 23.3, "LDA": 22.0}, {"member": "n = 1 (Zr30Ga2O63)", "r²SCAN+rVV10": 21.8, "r²SCAN": 22.1, "PBEsol": 22.7, "LDA": 21.5}, {"member": "n = 2 (Zr28Ga4O62)", "r²SCAN+rVV10": 22.6, "r²SCAN": 23.5, "PBEsol": 23.9, "LDA": 21.9}], "agreement": {"margin": 0.2, "all methods": {"on_each_member's_sign": {"agree": 3, "disagree": 0}, "on_each_pair's_order": {"agree": 2, "disagree": 0, "too_close_to_tell": 1}}, "r²SCAN against r²SCAN+rVV10": {"on_each_member's_sign": {"agree": 3, "disagree": 0}, "on_each_pair's_order": {"agree": 3, "disagree": 0}, "mean_difference": 0.533, "mean_absolute_difference_as_percent_of_the_mean_size": 2.4, "mean_absolute_difference_in_changes_between_members_as_percent_of_their_mean_size": 75.0}, "PBEsol against r²SCAN+rVV10": {"on_each_member's_sign": {"agree": 3, "disagree": 0}, "on_each_pair's_order": {"agree": 3, "disagree": 0}, "mean_difference": 1.1, "mean_absolute_difference_as_percent_of_the_mean_size": 5.0, "mean_absolute_difference_in_changes_between_members_as_percent_of_their_mean_size": 50.0}, "LDA against r²SCAN+rVV10": {"on_each_member's_sign": {"agree": 3, "disagree": 0}, "on_each_pair's_order": {"agree": 2, "disagree": 0, "too_close_to_tell": 1}, "mean_difference": -0.4, "mean_absolute_difference_as_percent_of_the_mean_size": 1.8, "mean_absolute_difference_in_changes_between_members_as_percent_of_their_mean_size": 62.5}}}]}